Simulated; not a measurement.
{"formula": "SnF2", "space_group": "P-3m1", "property": "relaxed structure and formation energy", "method": {"name": "r²SCAN+rVV10", "program": "our DFT code", "known_error": "On layered crystals in our tests, it missed measured formation enthalpies by 0.08 eV per atom and volumes by 1.9% on average; but in 131 F-rich crystals, r²SCAN+rVV10, mostly without a U, made every volume smaller than the measured one, by 6% on average. Its competing phases and elements may have used any of our builds. Put on one zero, their energies agreed within 0.13 meV per atom in nine of ten, but about one magnetic run in fifty ended in another state."}, "notes": ["A learned potential took the relaxation's first steps, and DFT finished it. No distortion of lower symmetry was looked for, except any that an order of spins or orbitals brings, so the crystal may be unstable against one.", "The values with spin–orbit coupling rest on a further run, with no atom moved. All the others leave it out. In our tests on six compounds, our DFT code and VASP differed by 0.01 eV per atom on average in the coupling's effect on the formation energy.", "The hull is built from a list of measured and predicted phases of these elements, in the same method. Most of those were relaxed by a learned potential and then loosely by DFT, which in a few left the potential's cell as it was.", "A label such as Sn1 counts that element's sites, in the structure's order.", "The formation energy is relative to grey Sn and F₂ molecules.", "The gap of a halide in r²SCAN+rVV10 is typically 25 to 35% too narrow, by our tests."], "structure": {"cell": {"a": 6.397, "c": 4.449}, "sites": [["Sn", "1a", 0, 0, 0], ["Sn", "2d", "1/3", "2/3", 0.4375], ["F", "6i", 0.1864, 0.8136, 0.7298]], "relaxed_in": "r²SCAN+rVV10", "before_relaxation": {"source": "a calculated one from the Alexandria database", "space_group": "P-3m1", "cell": {"a": 6.564, "c": 4.773}, "sites": [["Sn", "1a", 0, 0, 0], ["Sn", "2d", "1/3", "2/3", 0.4807], ["F", "6i", 0.1834, 0.8166, 0.7429]]}}, "values": {"formation_energy_eV_per_atom": -2.334, "energy_above_hull_meV_per_atom": 111, "cohesive_energy_eV_per_atom": 4.08, "band_gap_eV": 3.36, "gap_is_direct": false, "least_direct_gap_eV": 3.76, "density_g_per_cm3": 4.95, "volume_Å3_per_atom": 17.52, "magnetic_order": "none", "formation_energy_with_spin_orbit_eV_per_atom": -2.323, "band_gap_with_spin_orbit_eV": 3.34, "least_direct_gap_with_spin_orbit_eV": 3.73, "dimensions_of_bonding": 2, "is_polar": false, "nearest_neighbours_Å": {"Sn–F": 2.08}, "neighbours": {"Sn1": "6 F at 2.39 Å [SnF₆ octahedron, angles 83 to 97°]", "Sn2": "3 F at 2.08 Å [SnF₃ trigonal pyramid]", "F": "2 Sn at 2.08 and 2.39 Å (172° apart)"}, "shortest_distances_of_other_pairs_Å": {"Sn–Sn": 3.74}, "lowest_mixture_of_other_formulas": [{"formula": "Sn7F16", "space_group": "C2/c", "share_of_atoms": 0.958, "formation_energy_eV_per_atom": -2.523, "structure_is_by_analogy": true}, {"formula": "Sn", "share_of_atoms": 0.042}], "energy_above_that_mixture_meV_per_atom": 83}, "measured": ["Measured on SnF2 (C2/c): cohesive energy 3.81 eV per atom (heats of formation).", "Measured on SnF2 (C2/c): density 4.85 g/cm³ (293 K).", "Measured on SnF2 (monoclinic, C2/c): density 4.85 g/cm³.", "Measured on SnF2 (monoclinic, C2/c): density 4.87 g/cm³ (293 K).", "Measured on SnF2 (monoclinic, C2/c): formation enthalpy -649 kJ/mol.", "Measured on SnF2 (C2/c): formation enthalpy -648.5 kJ/mol (298.15 K).", "Measured on SnF2 (P212121): volume 18.11 Å³/atom (diffraction)."], "notes_on_the_results": {"notes": ["Through its 6 F, Sn1 shares corners with 6 Sn (Sn–F–Sn 172°). Through its 3 F, Sn2 shares corners with 3 Sn (Sn–F–Sn 172°).", "The strongest bonds, judged by their lengths, form layers, and the shortest contact between those is F–F at 2.91 Å.", "The crystal lies 111 meV per atom above another structure of this formula, one from our own calculations in space group Pbcn. That structure has a formation energy of −2.446 eV per atom and 16.4 Å³ per atom, and is listed with 12 atoms in its primitive cell. On its own mesh of k-points, that structure's gap is 3.2 eV in r²SCAN+rVV10.", "Another structure of this formula, a measured one (COD 1523455) in space group C2/c, lies 106 meV per atom below the crystal.", "No moments survive from a start with parallel spins.", "The band gap is indirect, from Γ to L. The least direct gap lies at a point near k = (0.37, 0.01, 0.45). Here k is in the reciprocal axes of the conventional cell."]}, "run_times": {"relaxation_and_ground_state": ["The learned potential PET-MAD, first guess at the structure, which DFT may not use (9 atoms): 11 s on 4 vCPUs (AMD EPYC).", "Our DFT code, r²SCAN+rVV10 single point, 2 runs (9 atoms): 7 s (60 k-points, spin-polarised) and 8 s (36 k-points) on 4 vCPUs (Intel Xeon).", "Our DFT code, r²SCAN+rVV10 relaxation, 2 runs (9 atoms, 60 k-points): 11 s (2 steps) and 24 s (9 steps) on 4 vCPUs (Intel Xeon).", "Our DFT code, r²SCAN+rVV10 relaxation (9 atoms, 252 k-points, 2 steps): 5 s on 16 vCPUs (Intel Xeon).", "Our DFT code, r²SCAN+rVV10 single point with band energies, 3 runs (9 atoms, 60 k-points): from 11 s (bands at 50 k-points) to 13 s (bands at 69 k-points) on 4 vCPUs (Intel Xeon), summing to 36 s.", "Our DFT code, r²SCAN+rVV10+SOC single point with band energies (9 atoms, 36 k-points, bands at 10 k-points): 19 s on 4 vCPUs (Intel Xeon).", "Together these used 9.1 vCPU-minutes."]}}